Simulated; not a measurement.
{"material": "amorphous Y₀.₉Hf₀.₁O₁.₅₅ on GaN", "family": "amorphous insulators on GaN and silicon carbide", "design": {"channel": "GaN", "host": "Y", "guest": "Hf", "share": 0.1, "nitrogen": 0}, "what": "one periodic stack of amorphous Y₀.₉Hf₀.₁O₁.₅₅ and GaN(0001), with two interfaces", "formula": "Ga120Hf4Y36H18N120O71", "method": "Quenched from the melt with the learned potential PET-MAD, and partly relaxed in r²SCAN with the channel's inner planes held. The barriers use this stack's line-up, HSE06 edges for the channel, and dielectric-dependent PBE0 edges for the vibrating glass. The channel is two mirrored halves, whose backs are capped with hydrogen and face each other across a gap.", "check_against_measurements": {"summary": "Barriers for holes were compared with 18 photoemission values from three groups, mostly of simple oxides on GaN. A change of insulator within one group's values was 0.63 eV off, against 1.03 eV for predicting no change, but among the metal oxides alone it was hardly better than predicting no change. Barriers for electrons failed the same check (1.6 eV off, no better than no change), and oxynitrides, the interface's own dipole and the other properties are unchecked.", "properties": {"barrier for holes": {"bar": "missed, with an error in a change of 0.63 eV, where 0.5 was allowed and predicting no change gives 1.03", "least_change_taken_as_resolved": "0.65 eV"}}, "failed": {"barrier for electrons": "an error in a change of 1.63 eV, against a bar of 0.50 and 1.60 for predicting no change"}}, "known_limit": "Against 12 measured cases on GaN and SiC, ten of this method's conduction edges were within about 0.8 eV, as often high as low. MgO's was about 3 eV too low, and that of an oxide of Al and Ti 1.5 eV too high. So a change in the barrier for electrons between insulators was no better than predicting none.", "caveats": ["By our own rule, a cell is partly crystallised if its cations' strongest Bragg peak is over half a perfect crystal's. Glassy ones have 0.15 to 0.4 of it, and some lie between.", "The hybrid's gaps of these glasses can miss those of real films by about 2 eV either way. Silica's is 9.9 eV against a measured 8.9 (Afanas'ev and Stesmans, 2000), and MgO's barriers on GaN are 2.3 eV for holes and 0.1 for electrons, against a measured 1.2 and 2.8 (Supardan and colleagues, 2019)."], "quench_ps": 13.8, "partly_crystallised": false, "strongest_bragg_peak_of_the_cations": 0.445, "barriers_ev": {"electrons": 2.25, "holes": 0.341}, "r2scan_gap_at_one_k_point_ev": 1.775, "largest_force_left_ev_angstrom": 0.099, "structure_from_learned_potential": {"lattice_angstrom": [[9.567, 5.524, 0.0], [-9.567, 5.524, 0.0], [0.0, 0.0, 46.277]], "sites_fractional": [["Ga", 0.0041, 0.5003, 0.5963], ["Ga", 0.1682, 0.8409, 0.6046], ["Ga", 0.0089, 0.0102, 0.6093], ["Ga", 0.1699, 0.334, 0.6074], ["Ga", 0.3287, 0.6679, 0.6066], ["Ga", 0.35, 0.1668, 0.6049], ["Ga", 0.4903, 0.4943, 0.6081], ["Ga", 0.6693, 0.826, 0.6096], ["Ga", 0.5011, 0.9958, 0.6062], ["Ga", 0.6719, 0.3436, 0.6076], ["Ga", 0.8418, 0.6752, 0.6066], ["Ga", 0.8222, 0.1581, 0.6085], ["N", 0.1662, 0.672, 0.5903], ["N", 0.3389, 0.9979, 0.5905], ["N", 0.1776, 0.1707, 0.5933], ["N", 0.3302, 0.5023, 0.5926], ["N", 0.5037, 0.8289, 0.5933], ["N", 0.5074, 0.3407, 0.5918], ["N", 0.6659, 0.6602, 0.594], ["N", 0.8346, 0.9982, 0.5944], ["N", 0.6649, 0.1706, 0.5934], ["N", 0.8387, 0.5062, 0.5917], ["N", 0.002, 0.8423, 0.5922], ["N", 0.9964, 0.3271, 0.5935], ["Ga", 0.1693, 0.6699, 0.5484], ["Ga", 0.3347, 0.0003, 0.5493], ["Ga", 0.1679, 0.1663, 0.5509], ["Ga", 0.3335, 0.5003, 0.5505], ["Ga", 0.5013, 0.8328, 0.5509], ["Ga", 0.501, 0.3349, 0.5501], ["Ga", 0.6657, 0.6657, 0.5513], ["Ga", 0.8334, 0.9986, 0.5515], ["Ga", 0.6662, 0.1672, 0.5509], ["Ga", 0.8312, 0.5007, 0.5491], ["Ga", 0.0, 0.8351, 0.5503], ["Ga", 0.9995, 0.3291, 0.5496], ["N", 0.0, 0.5, 0.5363], ["N", 0.1667, 0.8333, 0.5363], ["N", 0.0, 0.0, 0.5363], ["N", 0.1667, 0.3333, 0.5363], ["N", 0.3333, 0.6667, 0.5363], ["N", 0.3333, 0.1667, 0.5363], ["N", 0.5, 0.5, 0.5363], ["N", 0.6667, 0.8333, 0.5363], ["N", 0.5, 0.0, 0.5363], ["N", 0.6667, 0.3333, 0.5363], ["N", 0.8333, 0.6667, 0.5363], ["N", 0.8333, 0.1667, 0.5363], ["Ga", 0.0, 0.5, 0.494], ["Ga", 0.1667, 0.8333, 0.494], ["Ga", 0.0, 0.0, 0.494], ["Ga", 0.1667, 0.3333, 0.494], ["Ga", 0.3333, 0.6667, 0.494], ["Ga", 0.3333, 0.1667, 0.494], ["Ga", 0.5, 0.5, 0.494], ["Ga", 0.6667, 0.8333, 0.494], ["Ga", 0.5, 0.0, 0.494], ["Ga", 0.6667, 0.3333, 0.494], ["Ga", 0.8333, 0.6667, 0.494], ["Ga", 0.8333, 0.1667, 0.494], ["N", 0.1667, 0.6667, 0.4802], ["N", 0.3333, 1.0, 0.4802], ["N", 0.1667, 0.1667, 0.4802], ["N", 0.3333, 0.5, 0.4802], ["N", 0.5, 0.8333, 0.4802], ["N", 0.5, 0.3333, 0.4802], ["N", 0.6667, 0.6667, 0.4802], ["N", 0.8333, 1.0, 0.4802], ["N", 0.6667, 0.1667, 0.4802], ["N", 0.8333, 0.5, 0.4802], ["N", 0.0, 0.8333, 0.4802], ["N", 1.0, 0.3333, 0.4802], ["Ga", 0.1667, 0.6667, 0.4379], ["Ga", 0.3333, 1.0, 0.4379], ["Ga", 0.1667, 0.1667, 0.4379], ["Ga", 0.3333, 0.5, 0.4379], ["Ga", 0.5, 0.8333, 0.4379], ["Ga", 0.5, 0.3333, 0.4379], ["Ga", 0.6667, 0.6667, 0.4379], ["Ga", 0.8333, 1.0, 0.4379], ["Ga", 0.6667, 0.1667, 0.4379], ["Ga", 0.8333, 0.5, 0.4379], ["Ga", 0.0, 0.8333, 0.4379], ["Ga", 1.0, 0.3333, 0.4379], ["N", 0.0, 0.5, 0.4241], ["N", 0.1667, 0.8333, 0.4241], ["N", 0.0, 0.0, 0.4241], ["N", 0.1667, 0.3333, 0.4241], ["N", 0.3333, 0.6667, 0.4241], ["N", 0.3333, 0.1667, 0.4241], ["N", 0.5, 0.5, 0.4241], ["N", 0.6667, 0.8333, 0.4241], ["N", 0.5, 0.0, 0.4241], ["N", 0.6667, 0.3333, 0.4241], ["N", 0.8333, 0.6667, 0.4241], ["N", 0.8333, 0.1667, 0.4241], ["Ga", 0.0, 0.5, 0.3818], ["Ga", 0.1667, 0.8333, 0.3818], ["Ga", 0.0, 0.0, 0.3818], ["Ga", 0.1667, 0.3333, 0.3818], ["Ga", 0.3333, 0.6667, 0.3818], ["Ga", 0.3333, 0.1667, 0.3818], ["Ga", 0.5, 0.5, 0.3818], ["Ga", 0.6667, 0.8333, 0.3818], ["Ga", 0.5, 0.0, 0.3818], ["Ga", 0.6667, 0.3333, 0.3818], ["Ga", 0.8333, 0.6667, 0.3818], ["Ga", 0.8333, 0.1667, 0.3818], ["N", 0.1667, 0.6667, 0.368], ["N", 0.3333, 1.0, 0.368], ["N", 0.1667, 0.1667, 0.368], ["N", 0.3333, 0.5, 0.368], ["N", 0.5, 0.8333, 0.368], ["N", 0.5, 0.3333, 0.368], ["N", 0.6667, 0.6667, 0.368], ["N", 0.8333, 1.0, 0.368], ["N", 0.6667, 0.1667, 0.368], ["N", 0.8333, 0.5, 0.368], ["N", 0.0, 0.8333, 0.368], ["N", 1.0, 0.3333, 0.368], ["H", 0.3333, 1.0, 0.3459], ["H", 0.1667, 0.1667, 0.3459], ["H", 0.3333, 0.5, 0.3459], ["H", 0.5, 0.8333, 0.3459], ["H", 0.6667, 0.6667, 0.3459], ["H", 0.6667, 0.1667, 0.3459], ["H", 0.8333, 0.5, 0.3459], ["H", 0.0, 0.8333, 0.3459], ["H", 1.0, 0.3333, 0.3459], ["Ga", 0.9944, 0.4961, 0.9986], ["Ga", 0.1617, 0.833, 0.0026], ["Ga", 0.9978, 0.9973, 0.0006], ["Ga", 0.1678, 0.337, 0.9993], ["Ga", 0.3356, 0.6705, 0.997], ["Ga", 0.3298, 0.1662, 0.0092], ["Ga", 0.4993, 0.503, 0.0073], ["Ga", 0.668, 0.8353, 0.9984], ["Ga", 0.4972, 0.0021, 0.9993], ["Ga", 0.6686, 0.3311, 0.9987], ["Ga", 0.8282, 0.6606, 0.9996], ["Ga", 0.8325, 0.165, 0.9984], ["N", 0.1665, 0.6647, 0.0128], ["N", 0.3316, 0.0003, 0.0155], ["N", 0.1637, 0.1671, 0.015], ["N", 0.3335, 0.505, 0.0139], ["N", 0.5, 0.8356, 0.0124], ["N", 0.5003, 0.3342, 0.0133], ["N", 0.6655, 0.6685, 0.0146], ["N", 0.8321, 0.9996, 0.0137], ["N", 0.6658, 0.1653, 0.0138], ["N", 0.8296, 0.4965, 0.0142], ["N", 0.9931, 0.8292, 0.0146], ["N", 0.9987, 0.3323, 0.0132], ["Ga", 0.1666, 0.6651, 0.0554], ["Ga", 0.3338, 0.9978, 0.0577], ["Ga", 0.1636, 0.1666, 0.0573], ["Ga", 0.3314, 0.5011, 0.0566], ["Ga", 0.5001, 0.8333, 0.0551], ["Ga", 0.5028, 0.3342, 0.0577], ["Ga", 0.6691, 0.6695, 0.0569], ["Ga", 0.8326, 0.0003, 0.0557], ["Ga", 0.6673, 0.1663, 0.0556], ["Ga", 0.8337, 0.4998, 0.0559], ["Ga", 0.9987, 0.8327, 0.0564], ["Ga", 0.9987, 0.3331, 0.0554], ["N", 0.0, 0.5, 0.07], ["N", 0.1667, 0.8333, 0.07], ["N", 0.0, 0.0, 0.07], ["N", 0.1667, 0.3333, 0.07], ["N", 0.3333, 0.6667, 0.07], ["N", 0.3333, 0.1667, 0.07], ["N", 0.5, 0.5, 0.07], ["N", 0.6667, 0.8333, 0.07], ["N", 0.5, 0.0, 0.07], ["N", 0.6667, 0.3333, 0.07], ["N", 0.8333, 0.6667, 0.07], ["N", 0.8333, 0.1667, 0.07], ["Ga", 0.0, 0.5, 0.1122], ["Ga", 0.1667, 0.8333, 0.1122], ["Ga", 0.0, 0.0, 0.1122], ["Ga", 0.1667, 0.3333, 0.1122], ["Ga", 0.3333, 0.6667, 0.1122], ["Ga", 0.3333, 0.1667, 0.1122], ["Ga", 0.5, 0.5, 0.1122], ["Ga", 0.6667, 0.8333, 0.1122], ["Ga", 0.5, 0.0, 0.1122], ["Ga", 0.6667, 0.3333, 0.1122], ["Ga", 0.8333, 0.6667, 0.1122], ["Ga", 0.8333, 0.1667, 0.1122], ["N", 0.1667, 0.6667, 0.1261], ["N", 0.3333, 1.0, 0.1261], ["N", 0.1667, 0.1667, 0.1261], ["N", 0.3333, 0.5, 0.1261], ["N", 0.5, 0.8333, 0.1261], ["N", 0.5, 0.3333, 0.1261], ["N", 0.6667, 0.6667, 0.1261], ["N", 0.8333, 1.0, 0.1261], ["N", 0.6667, 0.1667, 0.1261], ["N", 0.8333, 0.5, 0.1261], ["N", 0.0, 0.8333, 0.1261], ["N", 1.0, 0.3333, 0.1261], ["Ga", 0.1667, 0.6667, 0.1684], ["Ga", 0.3333, 1.0, 0.1684], ["Ga", 0.1667, 0.1667, 0.1684], ["Ga", 0.3333, 0.5, 0.1684], ["Ga", 0.5, 0.8333, 0.1684], ["Ga", 0.5, 0.3333, 0.1684], ["Ga", 0.6667, 0.6667, 0.1684], ["Ga", 0.8333, 1.0, 0.1684], ["Ga", 0.6667, 0.1667, 0.1684], ["Ga", 0.8333, 0.5, 0.1684], ["Ga", 0.0, 0.8333, 0.1684], ["Ga", 1.0, 0.3333, 0.1684], ["N", 0.0, 0.5, 0.1822], ["N", 0.1667, 0.8333, 0.1822], ["N", 0.0, 0.0, 0.1822], ["N", 0.1667, 0.3333, 0.1822], ["N", 0.3333, 0.6667, 0.1822], ["N", 0.3333, 0.1667, 0.1822], ["N", 0.5, 0.5, 0.1822], ["N", 0.6667, 0.8333, 0.1822], ["N", 0.5, 0.0, 0.1822], ["N", 0.6667, 0.3333, 0.1822], ["N", 0.8333, 0.6667, 0.1822], ["N", 0.8333, 0.1667, 0.1822], ["Ga", 0.0, 0.5, 0.2245], ["Ga", 0.1667, 0.8333, 0.2245], ["Ga", 0.0, 0.0, 0.2245], ["Ga", 0.1667, 0.3333, 0.2245], ["Ga", 0.3333, 0.6667, 0.2245], ["Ga", 0.3333, 0.1667, 0.2245], ["Ga", 0.5, 0.5, 0.2245], ["Ga", 0.6667, 0.8333, 0.2245], ["Ga", 0.5, 0.0, 0.2245], ["Ga", 0.6667, 0.3333, 0.2245], ["Ga", 0.8333, 0.6667, 0.2245], ["Ga", 0.8333, 0.1667, 0.2245], ["N", 0.1667, 0.6667, 0.2383], ["N", 0.3333, 1.0, 0.2383], ["N", 0.1667, 0.1667, 0.2383], ["N", 0.3333, 0.5, 0.2383], ["N", 0.5, 0.8333, 0.2383], ["N", 0.5, 0.3333, 0.2383], ["N", 0.6667, 0.6667, 0.2383], ["N", 0.8333, 1.0, 0.2383], ["N", 0.6667, 0.1667, 0.2383], ["N", 0.8333, 0.5, 0.2383], ["N", 0.0, 0.8333, 0.2383], ["N", 1.0, 0.3333, 0.2383], ["H", 0.3333, 1.0, 0.2604], ["H", 0.1667, 0.1667, 0.2604], ["H", 0.3333, 0.5, 0.2604], ["H", 0.5, 0.8333, 0.2604], ["H", 0.6667, 0.6667, 0.2604], ["H", 0.6667, 0.1667, 0.2604], ["H", 0.8333, 0.5, 0.2604], ["H", 0.0, 0.8333, 0.2604], ["H", 1.0, 0.3333, 0.2604], ["Y", 0.0427, 0.1798, 0.9353], ["Y", 0.3159, 0.1972, 0.8035], ["O", 0.8207, 0.5623, 0.7], ["O", 0.8721, 0.688, 0.6464], ["Y", 0.53, 0.7729, 0.9259], ["O", 0.7164, 0.3899, 0.6466], ["O", 0.898, 0.0696, 0.7074], ["O", 0.6148, 0.142, 0.8474], ["Y", 0.3019, 0.0273, 0.9335], ["Y", 0.2796, 0.5181, 0.6797], ["Y", 0.9038, 0.1306, 0.8061], ["O", 0.0824, 0.0827, 0.8149], ["Y", 0.7774, 0.1133, 0.7427], ["Hf", 0.588, 0.52, 0.7988], ["Y", 0.3836, 0.0761, 0.7346], ["O", 0.2676, 0.6608, 0.6439], ["O", 0.1651, 0.3295, 0.6468], ["O", 0.799, 0.3006, 0.9083], ["Y", 0.6375, 0.9214, 0.6784], ["O", 0.7873, 0.6113, 0.8174], ["O", 0.7598, 0.2313, 0.7033], ["O", 0.6752, 0.8199, 0.9592], ["O", 0.8247, 0.1561, 0.9585], ["O", 0.7898, 0.9117, 0.833], ["Y", 0.7212, 0.389, 0.7315], ["O", 0.9723, 0.6965, 0.9138], ["O", 0.6616, 0.3164, 0.9594], ["O", 0.4891, 0.1465, 0.9074], ["O", 0.6172, 0.186, 0.7563], ["O", 0.6162, 0.9831, 0.9109], ["O", 0.3431, 0.6827, 0.9568], ["O", 0.4152, 0.7465, 0.6888], ["Y", 0.0675, 0.0895, 0.7362], ["O", 0.0555, 0.4468, 0.6838], ["O", 0.2676, 0.8451, 0.747], ["O", 0.4503, 0.9914, 0.6984], ["O", 0.7853, 0.133, 0.6479], ["O", 0.9394, 0.0141, 0.9028], ["O", 0.9829, 0.5073, 0.9594], ["Y", 0.5698, 0.7996, 0.8154], ["O", 0.2257, 0.3106, 0.7033], ["Y", 0.416, 0.7719, 0.7369], ["Y", 0.0383, 0.7098, 0.7367], ["Y", 0.922, 0.5264, 0.802], ["O", 0.5695, 0.6118, 0.7077], ["O", 0.6936, 0.7624, 0.8998], ["O", 0.6403, 0.8966, 0.7278], ["Y", 0.7536, 0.9688, 0.8752], ["O", 0.6726, 0.7256, 0.7846], ["O", 0.481, 0.0282, 0.9607], ["Y", 0.8647, 0.8224, 0.9323], ["Y", 0.2005, 0.4675, 0.7756], ["O", 0.0392, 0.7636, 0.7852], ["O", 0.2, 0.0407, 0.7007], ["Y", 0.7328, 0.7612, 0.7397], ["O", 0.504, 0.2878, 0.7054], ["O", 0.0136, 0.2524, 0.7656], ["O", 0.8924, 0.9706, 0.7679], ["Y", 0.5853, 0.1879, 0.6707], ["Y", 0.2553, 0.8112, 0.7972], ["Hf", 0.6624, 0.1537, 0.9352], ["Y", 0.4159, 0.412, 0.7339], ["O", 0.2675, 0.849, 0.9058], ["O", 0.3097, 0.1966, 0.8522], ["O", 0.0406, 0.0442, 0.649], ["O", 0.7949, 0.639, 0.9612], ["O", 0.6496, 0.4739, 0.8941], ["O", 0.4984, 0.9687, 0.6459], ["Y", 0.1535, 0.6866, 0.9398], ["O", 0.9181, 0.5006, 0.7547], ["O", 0.8254, 0.298, 0.8108], ["O", 0.2648, 0.8556, 0.8437], ["O", 0.6743, 0.7927, 0.6494], ["O", 0.1333, 0.5733, 0.8042], ["Y", 0.4392, 0.295, 0.8878], ["O", 0.9467, 0.8375, 0.7232], ["O", 0.3947, 0.049, 0.795], ["O", 0.2834, 0.1829, 0.7551], ["Y", 0.969, 0.2285, 0.6755], ["O", 0.6303, 0.5018, 0.7555], ["Y", 0.6557, 0.5779, 0.6694], ["O", 0.2371, 0.1711, 0.9126], ["Y", 0.7339, 0.6445, 0.8625], ["O", 0.9362, 0.1813, 0.8567], ["O", 0.9752, 0.844, 0.8566], ["O", 0.3017, 0.5449, 0.7342], ["Y", 0.0821, 0.7385, 0.8698], ["O", 0.1916, 0.34, 0.9614], ["Y", 0.2703, 0.2112, 0.6679], ["Y", 0.8296, 0.3081, 0.8601], ["O", 0.1197, 0.7333, 0.691], ["O", 0.0069, 0.0034, 0.9612], ["Y", 0.4444, 0.9693, 0.8711], ["O", 0.5599, 0.3268, 0.8081], ["O", 0.6764, 0.0267, 0.7925], ["O", 0.3994, 0.7358, 0.7842], ["O", 0.1825, 0.8727, 0.6434], ["Hf", 0.311, 0.8368, 0.6695], ["Y", 0.8006, 0.4884, 0.929], ["Y", 0.9405, 0.5385, 0.6679], ["O", 0.5298, 0.8409, 0.8608], ["Hf", 0.6068, 0.166, 0.8016], ["O", 0.5508, 0.5942, 0.8368], ["Y", 0.9133, 0.8466, 0.8045], ["Y", 0.0841, 0.0778, 0.8625], ["O", 0.1711, 0.8558, 0.9637], ["Y", 0.0238, 0.8734, 0.6762], ["O", 0.3736, 0.4223, 0.7867], ["O", 0.9328, 0.5316, 0.8558], ["O", 0.4129, 0.1745, 0.6424], ["O", 0.4539, 0.4684, 0.648]]}, "structure_after_r2scan": {"lattice_angstrom": [[9.567, 5.524, 0.0], [-9.567, 5.524, 0.0], [0.0, 0.0, 46.277]], "sites_fractional": [["Ga", 0.0043, 0.4998, 0.597], ["Ga", 0.1677, 0.8402, 0.6047], ["Ga", 0.0078, 0.0087, 0.609], ["Ga", 0.1703, 0.3328, 0.607], ["Ga", 0.3292, 0.6676, 0.6063], ["Ga", 0.3473, 0.1657, 0.6047], ["Ga", 0.4899, 0.4932, 0.6077], ["Ga", 0.6693, 0.8258, 0.6096], ["Ga", 0.4996, 0.9948, 0.6067], ["Ga", 0.6699, 0.3406, 0.6073], ["Ga", 0.8408, 0.6722, 0.6066], ["Ga", 0.8217, 0.1566, 0.6084], ["N", 0.166, 0.6715, 0.5904], ["N", 0.3385, 0.9973, 0.5905], ["N", 0.1762, 0.1689, 0.5928], ["N", 0.3302, 0.5018, 0.5923], ["N", 0.5041, 0.8292, 0.5934], ["N", 0.5062, 0.3392, 0.5915], ["N", 0.6657, 0.6598, 0.594], ["N", 0.834, 0.9969, 0.5941], ["N", 0.6639, 0.1685, 0.5934], ["N", 0.838, 0.5039, 0.5917], ["N", 0.0009, 0.8404, 0.5922], ["N", 0.9963, 0.3263, 0.5935], ["Ga", 0.169, 0.6697, 0.5487], ["Ga", 0.3347, 0.0001, 0.5495], ["Ga", 0.1678, 0.166, 0.5509], ["Ga", 0.3335, 0.5003, 0.5505], ["Ga", 0.5015, 0.8331, 0.5511], ["Ga", 0.5009, 0.3347, 0.5502], ["Ga", 0.6658, 0.6657, 0.5514], ["Ga", 0.8333, 0.9984, 0.5516], ["Ga", 0.6658, 0.1668, 0.5511], ["Ga", 0.8313, 0.5006, 0.5494], ["Ga", 0.9998, 0.8349, 0.5505], ["Ga", 0.9993, 0.3291, 0.55], ["N", 0.0, 0.5, 0.5363], ["N", 0.1667, 0.8333, 0.5363], ["N", 0.0, 0.0, 0.5363], ["N", 0.1667, 0.3333, 0.5363], ["N", 0.3333, 0.6667, 0.5363], ["N", 0.3333, 0.1667, 0.5363], ["N", 0.5, 0.5, 0.5363], ["N", 0.6667, 0.8333, 0.5363], ["N", 0.5, 0.0, 0.5363], ["N", 0.6667, 0.3333, 0.5363], ["N", 0.8333, 0.6667, 0.5363], ["N", 0.8333, 0.1667, 0.5363], ["Ga", 0.0, 0.5, 0.494], ["Ga", 0.1667, 0.8333, 0.494], ["Ga", 0.0, 0.0, 0.494], ["Ga", 0.1667, 0.3333, 0.494], ["Ga", 0.3333, 0.6667, 0.494], ["Ga", 0.3333, 0.1667, 0.494], ["Ga", 0.5, 0.5, 0.494], ["Ga", 0.6667, 0.8333, 0.494], ["Ga", 0.5, 0.0, 0.494], ["Ga", 0.6667, 0.3333, 0.494], ["Ga", 0.8333, 0.6667, 0.494], ["Ga", 0.8333, 0.1667, 0.494], ["N", 0.1667, 0.6667, 0.4802], ["N", 0.3333, 1.0, 0.4802], ["N", 0.1667, 0.1667, 0.4802], ["N", 0.3333, 0.5, 0.4802], ["N", 0.5, 0.8333, 0.4802], ["N", 0.5, 0.3333, 0.4802], ["N", 0.6667, 0.6667, 0.4802], ["N", 0.8333, 1.0, 0.4802], ["N", 0.6667, 0.1667, 0.4802], ["N", 0.8333, 0.5, 0.4802], ["N", 0.0, 0.8333, 0.4802], ["N", 1.0, 0.3333, 0.4802], ["Ga", 0.1667, 0.6667, 0.4379], ["Ga", 0.3333, 1.0, 0.4379], ["Ga", 0.1667, 0.1667, 0.4379], ["Ga", 0.3333, 0.5, 0.4379], ["Ga", 0.5, 0.8333, 0.4379], ["Ga", 0.5, 0.3333, 0.4379], ["Ga", 0.6667, 0.6667, 0.4379], ["Ga", 0.8333, 1.0, 0.4379], ["Ga", 0.6667, 0.1667, 0.4379], ["Ga", 0.8333, 0.5, 0.4379], ["Ga", 0.0, 0.8333, 0.4379], ["Ga", 1.0, 0.3333, 0.4379], ["N", 0.0, 0.5, 0.4241], ["N", 0.1667, 0.8333, 0.4241], ["N", 0.0, 0.0, 0.4241], ["N", 0.1667, 0.3333, 0.4241], ["N", 0.3333, 0.6667, 0.4241], ["N", 0.3333, 0.1667, 0.4241], ["N", 0.5, 0.5, 0.4241], ["N", 0.6667, 0.8333, 0.4241], ["N", 0.5, 0.0, 0.4241], ["N", 0.6667, 0.3333, 0.4241], ["N", 0.8333, 0.6667, 0.4241], ["N", 0.8333, 0.1667, 0.4241], ["Ga", 0.0, 0.5, 0.3818], ["Ga", 0.1667, 0.8333, 0.3818], ["Ga", 0.0, 0.0, 0.3818], ["Ga", 0.1667, 0.3333, 0.3818], ["Ga", 0.3333, 0.6667, 0.3818], ["Ga", 0.3333, 0.1667, 0.3818], ["Ga", 0.5, 0.5, 0.3818], ["Ga", 0.6667, 0.8333, 0.3818], ["Ga", 0.5, 0.0, 0.3818], ["Ga", 0.6667, 0.3333, 0.3818], ["Ga", 0.8333, 0.6667, 0.3818], ["Ga", 0.8333, 0.1667, 0.3818], ["N", 0.1667, 0.6667, 0.368], ["N", 0.3333, 1.0, 0.368], ["N", 0.1667, 0.1667, 0.368], ["N", 0.3333, 0.5, 0.368], ["N", 0.5, 0.8333, 0.368], ["N", 0.5, 0.3333, 0.368], ["N", 0.6667, 0.6667, 0.368], ["N", 0.8333, 1.0, 0.368], ["N", 0.6667, 0.1667, 0.368], ["N", 0.8333, 0.5, 0.368], ["N", 0.0, 0.8333, 0.368], ["N", 1.0, 0.3333, 0.368], ["H", 0.3333, 1.0, 0.3459], ["H", 0.1667, 0.1667, 0.3459], ["H", 0.3333, 0.5, 0.3459], ["H", 0.5, 0.8333, 0.3459], ["H", 0.6667, 0.6667, 0.3459], ["H", 0.6667, 0.1667, 0.3459], ["H", 0.8333, 0.5, 0.3459], ["H", 0.0, 0.8333, 0.3459], ["H", 1.0, 0.3333, 0.3459], ["Ga", 0.9927, 0.4953, 0.9982], ["Ga", 0.1609, 0.8319, 0.002], ["Ga", 0.9975, 0.9967, 0.0001], ["Ga", 0.1671, 0.3377, 0.9988], ["Ga", 0.3345, 0.6701, 0.9968], ["Ga", 0.3296, 0.1665, 0.0086], ["Ga", 0.4993, 0.5032, 0.0066], ["Ga", 0.668, 0.8352, 0.9983], ["Ga", 0.4974, 0.0016, 0.9991], ["Ga", 0.668, 0.3306, 0.9982], ["Ga", 0.827, 0.6598, 0.999], ["Ga", 0.8322, 0.1645, 0.998], ["N", 0.1653, 0.664, 0.0128], ["N", 0.3311, 1.0, 0.0152], ["N", 0.1633, 0.1673, 0.0146], ["N", 0.3334, 0.5047, 0.0138], ["N", 0.4997, 0.835, 0.0125], ["N", 0.5004, 0.3344, 0.0134], ["N", 0.6654, 0.6684, 0.0146], ["N", 0.8328, 0.9998, 0.0136], ["N", 0.6658, 0.1654, 0.0136], ["N", 0.8286, 0.4961, 0.0141], ["N", 0.9928, 0.8286, 0.0143], ["N", 0.998, 0.3322, 0.013], ["Ga", 0.1663, 0.6649, 0.0552], ["Ga", 0.3336, 0.9978, 0.0573], ["Ga", 0.1634, 0.1666, 0.0569], ["Ga", 0.3314, 0.5012, 0.0563], ["Ga", 0.5001, 0.8332, 0.0549], ["Ga", 0.5028, 0.3344, 0.0574], ["Ga", 0.669, 0.6695, 0.0566], ["Ga", 0.8327, 0.0004, 0.0554], ["Ga", 0.6674, 0.1664, 0.0554], ["Ga", 0.8336, 0.4999, 0.0556], ["Ga", 0.9984, 0.8325, 0.056], ["Ga", 0.9985, 0.3331, 0.0551], ["N", 0.0, 0.5, 0.07], ["N", 0.1667, 0.8333, 0.07], ["N", 0.0, 0.0, 0.07], ["N", 0.1667, 0.3333, 0.07], ["N", 0.3333, 0.6667, 0.07], ["N", 0.3333, 0.1667, 0.07], ["N", 0.5, 0.5, 0.07], ["N", 0.6667, 0.8333, 0.07], ["N", 0.5, 0.0, 0.07], ["N", 0.6667, 0.3333, 0.07], ["N", 0.8333, 0.6667, 0.07], ["N", 0.8333, 0.1667, 0.07], ["Ga", 0.0, 0.5, 0.1122], ["Ga", 0.1667, 0.8333, 0.1122], ["Ga", 0.0, 0.0, 0.1122], ["Ga", 0.1667, 0.3333, 0.1122], ["Ga", 0.3333, 0.6667, 0.1122], ["Ga", 0.3333, 0.1667, 0.1122], ["Ga", 0.5, 0.5, 0.1122], ["Ga", 0.6667, 0.8333, 0.1122], ["Ga", 0.5, 0.0, 0.1122], ["Ga", 0.6667, 0.3333, 0.1122], ["Ga", 0.8333, 0.6667, 0.1122], ["Ga", 0.8333, 0.1667, 0.1122], ["N", 0.1667, 0.6667, 0.1261], ["N", 0.3333, 1.0, 0.1261], ["N", 0.1667, 0.1667, 0.1261], ["N", 0.3333, 0.5, 0.1261], ["N", 0.5, 0.8333, 0.1261], ["N", 0.5, 0.3333, 0.1261], ["N", 0.6667, 0.6667, 0.1261], ["N", 0.8333, 1.0, 0.1261], ["N", 0.6667, 0.1667, 0.1261], ["N", 0.8333, 0.5, 0.1261], ["N", 0.0, 0.8333, 0.1261], ["N", 1.0, 0.3333, 0.1261], ["Ga", 0.1667, 0.6667, 0.1684], ["Ga", 0.3333, 1.0, 0.1684], ["Ga", 0.1667, 0.1667, 0.1684], ["Ga", 0.3333, 0.5, 0.1684], ["Ga", 0.5, 0.8333, 0.1684], ["Ga", 0.5, 0.3333, 0.1684], ["Ga", 0.6667, 0.6667, 0.1684], ["Ga", 0.8333, 1.0, 0.1684], ["Ga", 0.6667, 0.1667, 0.1684], ["Ga", 0.8333, 0.5, 0.1684], ["Ga", 0.0, 0.8333, 0.1684], ["Ga", 1.0, 0.3333, 0.1684], ["N", 0.0, 0.5, 0.1822], ["N", 0.1667, 0.8333, 0.1822], ["N", 0.0, 0.0, 0.1822], ["N", 0.1667, 0.3333, 0.1822], ["N", 0.3333, 0.6667, 0.1822], ["N", 0.3333, 0.1667, 0.1822], ["N", 0.5, 0.5, 0.1822], ["N", 0.6667, 0.8333, 0.1822], ["N", 0.5, 0.0, 0.1822], ["N", 0.6667, 0.3333, 0.1822], ["N", 0.8333, 0.6667, 0.1822], ["N", 0.8333, 0.1667, 0.1822], ["Ga", 0.0, 0.5, 0.2245], ["Ga", 0.1667, 0.8333, 0.2245], ["Ga", 0.0, 0.0, 0.2245], ["Ga", 0.1667, 0.3333, 0.2245], ["Ga", 0.3333, 0.6667, 0.2245], ["Ga", 0.3333, 0.1667, 0.2245], ["Ga", 0.5, 0.5, 0.2245], ["Ga", 0.6667, 0.8333, 0.2245], ["Ga", 0.5, 0.0, 0.2245], ["Ga", 0.6667, 0.3333, 0.2245], ["Ga", 0.8333, 0.6667, 0.2245], ["Ga", 0.8333, 0.1667, 0.2245], ["N", 0.1667, 0.6667, 0.2383], ["N", 0.3333, 1.0, 0.2383], ["N", 0.1667, 0.1667, 0.2383], ["N", 0.3333, 0.5, 0.2383], ["N", 0.5, 0.8333, 0.2383], ["N", 0.5, 0.3333, 0.2383], ["N", 0.6667, 0.6667, 0.2383], ["N", 0.8333, 1.0, 0.2383], ["N", 0.6667, 0.1667, 0.2383], ["N", 0.8333, 0.5, 0.2383], ["N", 0.0, 0.8333, 0.2383], ["N", 1.0, 0.3333, 0.2383], ["H", 0.3333, 1.0, 0.2604], ["H", 0.1667, 0.1667, 0.2604], ["H", 0.3333, 0.5, 0.2604], ["H", 0.5, 0.8333, 0.2604], ["H", 0.6667, 0.6667, 0.2604], ["H", 0.6667, 0.1667, 0.2604], ["H", 0.8333, 0.5, 0.2604], ["H", 0.0, 0.8333, 0.2604], ["H", 1.0, 0.3333, 0.2604], ["Y", 0.054, 0.177, 0.9343], ["Y", 0.3008, 0.1917, 0.8025], ["O", 0.8024, 0.5567, 0.7007], ["O", 0.8671, 0.6794, 0.6462], ["Y", 0.5276, 0.7736, 0.9266], ["O", 0.7096, 0.3826, 0.6462], ["O", 0.8813, 0.0645, 0.7065], ["O", 0.5935, 0.1444, 0.8474], ["Y", 0.3034, 0.0225, 0.9339], ["Y", 0.2801, 0.5176, 0.6787], ["Y", 0.888, 0.1236, 0.8054], ["O", 0.067, 0.0756, 0.8135], ["Y", 0.7673, 0.1125, 0.7419], ["Hf", 0.5724, 0.5144, 0.7983], ["Y", 0.3688, 0.0675, 0.7355], ["O", 0.2717, 0.6632, 0.6433], ["O", 0.1696, 0.3259, 0.6461], ["O", 0.7952, 0.3004, 0.9078], ["Y", 0.6352, 0.9231, 0.6785], ["O", 0.7725, 0.6051, 0.8164], ["O", 0.7508, 0.2384, 0.703], ["O", 0.6757, 0.8203, 0.9593], ["O", 0.823, 0.1543, 0.9583], ["O", 0.7792, 0.9011, 0.8333], ["Y", 0.7035, 0.3837, 0.7321], ["O", 0.9662, 0.6919, 0.9133], ["O", 0.6559, 0.3136, 0.9591], ["O", 0.4869, 0.1397, 0.9071], ["O", 0.6041, 0.1789, 0.756], ["O", 0.615, 0.9819, 0.9108], ["O", 0.3396, 0.6813, 0.9568], ["O", 0.4093, 0.7454, 0.6891], ["Y", 0.0512, 0.0801, 0.7353], ["O", 0.0545, 0.4444, 0.6799], ["O", 0.2534, 0.8351, 0.7464], ["O", 0.4369, 0.9893, 0.6984], ["O", 0.7872, 0.1292, 0.6475], ["O", 0.9393, 0.0129, 0.9021], ["O", 0.9767, 0.5043, 0.9592], ["Y", 0.5567, 0.7936, 0.8156], ["O", 0.206, 0.3016, 0.7028], ["Y", 0.4044, 0.7648, 0.7371], ["Y", 0.0245, 0.7059, 0.7362], ["Y", 0.9075, 0.5207, 0.8015], ["O", 0.5507, 0.6049, 0.7069], ["O", 0.6888, 0.759, 0.9002], ["O", 0.6288, 0.8938, 0.7278], ["Y", 0.7482, 0.9649, 0.8754], ["O", 0.6583, 0.7207, 0.7843], ["O", 0.4818, 0.0234, 0.9605], ["Y", 0.8626, 0.8202, 0.9318], ["Y", 0.1838, 0.4607, 0.7754], ["O", 0.0254, 0.7585, 0.7843], ["O", 0.1874, 0.0332, 0.7011], ["Y", 0.7169, 0.7544, 0.7392], ["O", 0.4842, 0.2802, 0.7048], ["O", 0.9955, 0.2471, 0.7651], ["O", 0.8755, 0.9641, 0.7669], ["Y", 0.5734, 0.1853, 0.6714], ["Y", 0.2413, 0.8045, 0.7966], ["Hf", 0.6631, 0.1528, 0.9349], ["Y", 0.3967, 0.4034, 0.7339], ["O", 0.262, 0.8434, 0.9055], ["O", 0.2941, 0.1882, 0.8518], ["O", 0.0369, 0.0405, 0.6485], ["O", 0.7895, 0.6361, 0.9609], ["O", 0.6431, 0.4665, 0.8925], ["O", 0.4944, 0.9683, 0.6463], ["Y", 0.1478, 0.6799, 0.939], ["O", 0.903, 0.4968, 0.7541], ["O", 0.8085, 0.292, 0.8103], ["O", 0.2574, 0.8492, 0.8433], ["O", 0.6732, 0.7942, 0.6494], ["O", 0.1183, 0.5685, 0.8035], ["Y", 0.4362, 0.2838, 0.8861], ["O", 0.9305, 0.8317, 0.7218], ["O", 0.3784, 0.0426, 0.7929], ["O", 0.2667, 0.1767, 0.7545], ["Y", 0.9745, 0.2258, 0.6747], ["O", 0.6121, 0.4971, 0.7549], ["Y", 0.6499, 0.5815, 0.6696], ["O", 0.2444, 0.1718, 0.9146], ["Y", 0.7237, 0.6409, 0.8616], ["O", 0.9187, 0.1742, 0.8554], ["O", 0.9666, 0.8355, 0.8555], ["O", 0.2881, 0.5376, 0.7342], ["Y", 0.0735, 0.7314, 0.8692], ["O", 0.1916, 0.3437, 0.961], ["Y", 0.2689, 0.2064, 0.6692], ["Y", 0.8137, 0.3032, 0.8594], ["O", 0.1068, 0.7256, 0.6903], ["O", 0.0091, 0.0008, 0.9608], ["Y", 0.4354, 0.962, 0.8712], ["O", 0.5445, 0.3206, 0.8065], ["O", 0.66, 0.0189, 0.7938], ["O", 0.3858, 0.7294, 0.7844], ["O", 0.1814, 0.8744, 0.6432], ["Hf", 0.3034, 0.8322, 0.6699], ["Y", 0.7925, 0.4856, 0.9281], ["Y", 0.9204, 0.5222, 0.6699], ["O", 0.5251, 0.8385, 0.8612], ["Hf", 0.5906, 0.1592, 0.8013], ["O", 0.5375, 0.587, 0.8366], ["Y", 0.8976, 0.8389, 0.8032], ["Y", 0.0703, 0.0677, 0.8603], ["O", 0.1681, 0.8494, 0.9631], ["Y", 0.0171, 0.8671, 0.6753], ["O", 0.3573, 0.4153, 0.7863], ["O", 0.9207, 0.5267, 0.8548], ["O", 0.4077, 0.1731, 0.6419], ["O", 0.4543, 0.4704, 0.6473]]}, "definitions": "The barrier for holes is the channel's valence edge less the insulator's, and that for electrons is the insulator's conduction edge less the channel's. By our own rule, the glass's valence edge passes over one filled level for every 20 anions, which in oxides usually puts it 0.2 to 0.7 eV under the highest, and with nitrogen can put it further. Its conduction edge passes over up to as many empty levels that are spread over fewer than ten atoms.", "run_times": ["r²SCAN and HSE06 on the channel's crystal (4 atoms): 11 s on 16 vCPUs (Intel Xeon).", "melt, quench and vibrations of the glass with PET-MAD, 6 runs (102 atoms): 1,525 to 1,653 s each on 4 vCPUs (AMD EPYC).", "r²SCAN relaxation of the glass in the DFT code, 6 runs (102 atoms): 103 to 610 s each on 16 vCPUs (AMD EPYC, Intel Xeon).", "levels of the glass in the DFT code, once with HSE06 and twice with dielectric-dependent PBE0, 6 runs (102 atoms): 237 to 523 s each on 16 vCPUs (AMD EPYC).", "melt and quench of the insulator on the channel with PET-MAD, 10 runs (279 atoms): 675 to 1,800 s each on 16 vCPUs (AMD EPYC, Intel Xeon).", "r²SCAN relaxation of the stack in the DFT code, 10 runs (369 atoms): 361 to 795 s each on 16 vCPUs (AMD EPYC, Intel Xeon)."]}